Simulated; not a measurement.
{"formula": "Li5PuO6", "space_group": "C2/m", "property": "magnetic ground state among collinear orders", "method": {"name": "r²SCAN", "program": "dft", "known_error": "On compounds of Ce, Yb and the actinides in our tests, it told rightly whether a magnet has a net moment or is an antiferromagnet in 29 of 41, and gave moments to 30 of 43 that have no magnetic order."}, "notes": ["The moments are spins alone, and a site's is that within a sphere whose radius is about 0.4 of its atom's shortest bond.", "A label such as O1 counts that element's sites, in the structure's order.", "The values with spin–orbit coupling rest on a further run, with no atom moved and the spins started along c. All the others leave it out. A small change in an actinide's spin doesn't show that the coupling matters little.", "A partly filled 5f shell has several states in r²SCAN, and a calculation can end in one that is up to 0.1 eV per atom above the lowest, with another gap and another ranking of the magnetic orders.", "The moments on plutonium are the spins alone, without the orbital moment, which opposes the spin and is usually as large or larger. The real moments on plutonium, and their order, may be quite different, or they may vanish.", "r²SCAN puts the filled 5f levels of plutonium too high and the empty ones too low, so the real gap may be much wider than r²SCAN's, as it was by 1.5 to 2 eV in our tests of three dioxides.", "With spin–orbit coupling a gap in r²SCAN is usually too narrow, so it needn't be nearer the real one than the gap without."], "caution": "Some of these results are doubtful; see the notes after them.", "values": {"magnetic_order": "ferromagnetic", "kind_of_order_is_decided_in_this_method": false, "net_moment_μB_per_formula_unit": 1.0, "magnetisation_T": 0.1, "site_moments_μB": {"Pu": 1.14, "O1": -0.06, "O2": -0.06}, "with_spin_orbit": {"sizes_of_spin_moments_μB": {"Pu": 1.05}, "net_spin_moment_μB_per_formula_unit": 0.97}, "without_it_on_the_same_k_points": {"sizes_of_spin_moments_μB": {"Pu": 1.14}, "net_spin_moment_μB_per_formula_unit": 1.0}, "list_of_orders": [{"order": "spins opposed in all of the Pu–Pu pairs at 5.13 Å, none at 5.18 Å and all at 5.95 Å", "energy_meV_per_magnetic_atom": -0.2}, {"order": "parallel spins", "energy_meV_per_magnetic_atom": 0}, {"order": "spins opposed in none of the Pu–Pu pairs at 5.13 Å, 2/3 at 5.18 Å and all at 5.95 Å", "energy_meV_per_magnetic_atom": 0.3}, {"order": "spins opposed in none of the Pu–Pu pairs at 5.13 Å, 2/3 at 5.18 Å and none at 5.95 Å", "energy_meV_per_magnetic_atom": 0.3}]}, "structure": {"cell": {"a": 5.174, "b": 8.984, "c": 5.133, "beta": 109.44}, "sites": [["Li", "2a", 0, 0, 0], ["Li", "4g", 0, 0.3191, 0], ["Li", "4h", 0, 0.1674, 0.5], ["Pu", "2d", 0, 0.5, 0.5], ["O", "4i", 0.264, 0, 0.7302], ["O", "8j", 0.2374, 0.3422, 0.7424]], "relaxed_in": "r²SCAN", "starting_structure": "a calculated one from the Alexandria database"}, "ground_state": {"method": "r²SCAN", "program": "dft", "energy_above_hull_meV_per_atom": 0}, "notes_on_the_results": {"notes": ["By their coarse meshes of k-points, the list's energies can be several meV off.", "The lowest orders that were compared lie within 1 meV per magnetic atom of each other, so in this method the crystal would order only below about 10 K, if at all, unless other pairs of spins couple more strongly.", "The magnetic order is undecided, since the lowest states are too close to rank with confidence. One of them has opposed spins and no net moment, and the values are for another.", "No state is clearly lower than this one, of those found from seven collinear starts. The list's distances and energies, per Pu, are from rougher runs with fewer k-points, on the structure relaxed from parallel spins. With the full k-points, and relaxed only where that promised a gain, the best other state lies 0.2 meV per Pu lower. That is so slight that parallel spins are shown by convention. The gap depends on the order: in r²SCAN and on the same k-points, another state, with opposed spins and no net moment, has a gap that is 0.10 eV wider. The list leaves out further states, from +0.7 up."]}}